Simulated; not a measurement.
{"formula": "Tl4SbBr7", "space_group": "C2/m", "property": "Mössbauer parameters", "of": {"nucleus": "121Sb"}, "method": {"name": "r²SCAN+rVV10", "program": "dft", "known_error": "In our tests its isomer shifts missed 16 measured ones by 0.5 mm/s on average, and its quadrupole couplings missed 83 measured ones of various elements, three of them Sb's, by 10% in the median."}, "notes": ["The parameters are for atoms at rest. Velocities are for the γ ray of 37.13 keV. The coupling is eQVzz, for the ground level's tabulated quadrupole moment Q of −543 mb (Stone, IAEA, INDC(NDS)-0833, 2021).", "The isomer shift is against InSb, from the density at the nucleus by a straight line that is fitted to the measured shifts of 16 sites. In our tests that line put InSb itself at +0.47 mm/s, and not at zero. How well it ranks similar crystals hasn't been tested.", "Spin–orbit coupling is left out, which can move the gradients at and beside Tl and Sb. In our tests it moved some heavy elements' by next to nothing, and Bi's in Bi₂Se₃ by over half.", "The remaining notes are on the crystal's structure and ground state.", "Without spin–orbit coupling, the gap in r²SCAN+rVV10 of a halide of Tl or Pb is typically about 10% too narrow."], "caution": "The crystal's structure or ground state is in some doubt; see the notes after the results.", "values": {"sites": {"Sb": {"isomer_shift_mm_per_s": -8.85, "quadrupole_coupling_mm_per_s": -3.39, "Vzz_1e21_V_per_m2": 7.74, "asymmetry": 0.67, "Vzz_axis": "along b (towards a neighbouring Br)"}}}, "structure": {"cell": {"a": 16.013, "b": 5.581, "c": 11.044, "beta": 121.13}, "sites": [["Tl", "4i", 0.2708, 0, 0.6666], ["Tl", "4i", 0.4282, 0, 0.2434], ["Sb", "2a", 0, 0, 0], ["Br", "2b", 0, 0.5, 0], ["Br", "4i", 0.1831, 0, 1.0353], ["Br", "4i", 0.0717, 0, 0.2885], ["Br", "4i", 0.3555, 0, 0.4593]], "relaxed_in": "r²SCAN+rVV10", "starting_structure": "a calculated one from the Alexandria database"}, "ground_state": {"method": "r²SCAN+rVV10", "program": "dft", "energy_above_hull_meV_per_atom": 63, "magnetic_order": "none"}, "notes_on_the_results": {"notes": ["By Löwdin's projections, Sb's valence shell holds 1.93 s and 2.17 p electrons, of which the p orbital along the axis of Vzz holds 0.69 electrons, and the two across it 0.74 each on average. These counts move charge from anions to cations, so they compare only between sites with like neighbours, and to about 0.03 electron. In our tests an imbalance of under 0.2 electron followed the gradient poorly. In a few test crystals an s electron was worth about −19 mm/s of shift, and a p electron +1.", "The remaining notes are on the crystal's structure and ground state.", "The crystal's relaxation moved far from the starting structure."]}, "run_times": {"this_property": ["r²SCAN+rVV10 single point with electric field gradients (12 atoms, 108 k-points): 11 s on 16 vCPUs (Intel Xeon).", "r²SCAN+rVV10 single point (12 atoms, 108 k-points): 27 s on 16 vCPUs (Intel Xeon).", "Together these used 10 vCPU-minutes."]}}